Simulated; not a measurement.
{"material": "amorphous Hf₆₉Sc₃₁ oxynitride with 23% N", "nominal_atomic_percent": {"Hf": 25.99, "N": 14.34, "O": 47.99, "Sc": 11.68}, "how_its_cells_were_made": "The learned potential PET-MAD-S 1.6 cooled 6 melts of about 100 atoms (starting temperature 4200 to 4500 K) at 93 to 98 K/ps, with its pressure corrected to DFT's, to 45% of their starting temperature, and then to 300 K in a few ps. VASP, in r²SCAN+rVV10 without spin, then relaxed each glass's atoms and volume at 0 K. Springs kept the hot anions from pairing. So fast a quench leaves more disorder than a real glass has, and the composition may really crystallise or unmix.", "cell": "Number 4 of 6. One cell's values scatter about the glass's.", "atoms_in_the_cell": {"Hf": 25, "N": 14, "O": 47, "Sc": 12}, "structure": {"method": "A learned potential's quench, last relaxed in r²SCAN+rVV10 by our DFT code.", "cubic_cell_side_angstrom": 10.873, "positions_angstrom": {"Hf": [[10.84, 8.32, 2.72], [7.89, 6.61, 6.86], [6.57, 3.2, 3.06], [2.8, 5.74, 7.09], [8.07, 9.13, 5.11], [10.02, 1.58, 8.18], [4.44, 3.25, 9.54], [7.8, 10.39, 1.65], [9.54, 5.31, 3.36], [10.77, 7.67, 5.83], [4.27, 0.62, 7.67], [1.8, 5.03, 4.23], [3.17, 8.26, 4.16], [4.9, 0.86, 1.22], [7.06, 1.72, 6.42], [8.93, 7.3, 0.38], [3.71, 2.42, 4.33], [1.88, 0.26, 2.36], [1.77, 0.18, 10.11], [6.2, 8.45, 9.99], [3.34, 8.53, 0.97], [10.02, 4.36, 6.34], [9.32, 2.21, 0.82], [10.04, 2.15, 3.96], [5.48, 8.53, 6.78]], "N": [[6.68, 7.53, 5.38], [9.24, 5.99, 5.32], [5.73, 2.28, 4.83], [9.02, 8.26, 6.94], [6.12, 10.14, 0.38], [5.87, 5.13, 2.59], [2.51, 3.82, 2.86], [3.22, 1.17, 6.05], [1.86, 9.08, 2.55], [3.2, 10.7, 0.69], [0.81, 1.25, 0.78], [9.96, 8.98, 4.41], [6.84, 10.65, 5.82], [5.75, 1.99, 7.97]], "O": [[4.2, 8.13, 10.06], [7.63, 3.21, 1.28], [0.64, 4.6, 10.71], [4.56, 8.2, 2.62], [2.83, 6.5, 1.13], [7.06, 9.3, 3.31], [4.36, 9.42, 5.26], [2.73, 10.18, 8.15], [5.25, 4.75, 10.53], [6.48, 0.86, 2.57], [2.94, 1.65, 8.92], [10.35, 3.42, 2.23], [8.32, 6.59, 2.53], [3.2, 6.38, 4.83], [0.61, 1.15, 6.83], [0.1, 3.9, 4.59], [9.09, 1.01, 2.61], [2.71, 3.84, 5.61], [8.26, 8.72, 9.87], [1.63, 8.79, 5.24], [1.63, 8.81, 10.45], [9.15, 2.4, 6.06], [0.75, 8.62, 7.51], [8.71, 4.95, 7.79], [8.4, 3.7, 3.9], [4.75, 2.73, 2.25], [2.05, 6.34, 8.82], [0.89, 5.76, 6.36], [10.78, 10.85, 9.14], [0.45, 6.57, 3.81], [5.64, 9.94, 8.34], [10.65, 6.74, 1.41], [6.43, 7.33, 8.17], [3.46, 4.12, 7.99], [9.39, 9.07, 1.49], [8.63, 5.35, 10.75], [8.23, 0.81, 8.01], [3.82, 7.49, 7.18], [10.29, 7.04, 9.67], [0.25, 3.51, 7.86], [8.36, 0.66, 0.05], [3.72, 0.61, 3.26], [5.54, 1.84, 10.54], [6.77, 7.22, 0.63], [9.56, 2.77, 9.78], [0.89, 1.16, 3.89], [3.14, 3.32, 0.16]], "Sc": [[1.37, 3.28, 1.13], [1.2, 6.48, 10.76], [2.57, 8.26, 8.71], [5.61, 10.79, 4.19], [9.98, 4.76, 9.45], [1.66, 10.44, 6.39], [2.08, 2.62, 7.17], [4.01, 4.65, 1.54], [6.84, 0.63, 9.52], [6.86, 5.08, 0.69], [6.38, 7.13, 3.06], [9.99, 8.87, 8.72]]}}, "density": {"method": "The volume that VASP's r²SCAN+rVV10 gave after the learned potential's quench.", "known_error": "It was 4% from the measured density (root mean square) in 45 oxide glasses and dense films.", "g_per_cm3": 7.69}, "thermal_conductivity": {"method": "Calculated by the harmonic theory of Allen and Feldman, in r²SCAN+rVV10 without spin, by our plane-wave PAW DFT code. That relaxed the cell's atoms again at its volume, to 0.003 eV/Å, and found its force constants by perturbation theory, at 500 eV and Γ. They were interpolated to 4×4×4 wavevectors, with the long-ranged forces of the Born charges. A mode's diffusivity sums its couplings to the others by the heat flux, and we gave that sum's delta function a Gaussian's standard deviation of 1.2 meV, which is four spacings of the lower half of the modes. The modes have Bose–Einstein statistics, and the structure is frozen at every temperature. Anharmonicity, the long free paths of sound waves, any electrons' heat and a film's interfaces are left out.", "known_error": "It usually reads low, and it failed its check on films. For about 55 bulk oxide glasses at room temperature, it gave a median 0.8 of the measured value, and 0.65 to 1.1 for eight in ten. About a quarter of those were measured as diffusivities, which we multiplied by our own heat capacities. For 19 oxide and nitride films the median was 0.8 too, but that range was 0.5 to 1.6, and it predicted the changes between one laboratory's films no better than assuming none. In–Zn and In–Ga–Zn oxides read 0.45 to 0.75, and no oxide of Hf or Zr could be checked. Other temperatures are nearly unchecked, and the cold values can be much lower still, as Si₃N₄'s was at 100 K.", "at_300_k_w_per_m_k": 0.768, "along_x_y_and_z_at_300_k_w_per_m_k": [0.816, 0.735, 0.755], "by_temperature_w_per_m_k": {"100 K": 0.375, "150 K": 0.519, "200 K": 0.63, "250 K": 0.71, "300 K": 0.768, "400 K": 0.841, "500 K": 0.882, "600 K": 0.906}}, "dielectric_response": {"method": "Perturbation theory in r²SCAN+rVV10 by our DFT code, on a shifted 2×2×2 mesh, with the ions' part from the harmonic modes at Γ. One soft mode can dominate that part in a cell.", "known_error": "These weren't themselves checked against measurements. In 356 oxide cells both constants were a median 2% above those of a method in VASP, whose static constant erred by about 25% against measured oxides. That one was 1.6 to 1.8 times too high for five of nine films with much La or Zr, and only 0.4 to 0.6 of the four highest measured constants, those of Nb₂O₅, SrTa₂O₆, LaLuO₃ and a bismuth borate.", "electronic_dielectric_constant": 4.85, "static_dielectric_constant": 20.0, "mean_born_charges_e": {"Hf": 4.75, "N": -3.04, "O": -2.59, "Sc": 3.81}}, "run_times": ["r²SCAN+rVV10 relaxation, perturbation theory with a field and Allen–Feldman sums in our DFT code (98 atoms): 776 s on 16 vCPUs (AMD EPYC)."]}